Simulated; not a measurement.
{"material": "amorphous Mg₀.₆La₀.₄O₁.₂ on monolayer MoS₂", "family": "amorphous insulators on monolayer channels", "design": {"channel": "MoS2", "host": "Mg", "guest": "La", "share": 0.4, "nitrogen": 0}, "what": "one periodic stack of amorphous Mg₀.₆La₀.₄O₁.₂ and monolayer MoS₂, with two interfaces", "formula": "La22Mg33Mo12H8O70S24", "method": "A stack is periodic, with one perfect trigonal prismatic sheet of 12 formula units between the two faces of a film of the insulator. The film was melted and quenched alone by the learned potential PET-MAD, with every mass set to 25 u, and four hydrogens on each face, which extra anions balance (two H₂O in an oxide). Restraints kept it within 21 Å, the anions apart, and each hydrogen on an anion near its face. That potential, with D3's dispersion, laid the sheet on the film and set the stack's height. Then r²SCAN+rVV10 relaxed its atoms for up to about eight steps at Γ, and r²SCAN at one other k-point lined up the sheet and the film's middle by the potentials at their atoms. The insulator's edges are medians over 6 cells of the glass alone, which PET-MAD quenched and r²SCAN relaxed. They are from PBE0 with 1/ε∞ of exact exchange, in one snapshot of PET-MAD's zero-point and 300 K vibrations. The sheet is cut from the 2H crystal, as r²SCAN+rVV10 relaxes that. Its edges are the free sheet's in HSE06, each moved as spin–orbit coupling moves r²SCAN's. The code is our DFT code, but for the crystal, the spin–orbit shifts and the glass's ε∞, which are VASP's.", "check_against_measurements": {"summary": "This method failed its check, against 20 barriers for holes by photoemission on MoS₂ and WS₂ of one or more layers. A change of insulator was 1.31 eV off (root mean square), where 0.5 was allowed and predicting no change gives 1.28. The values were 1.0 eV off, and the worst, one each of TiO₂ and ZnO, 2.5 eV. Three changes of channel on silica were 0.95 eV off, against 0.57. Six conduction edges by internal photoemission were from 0.4 eV too low to 1.4 eV too high. These figures are from before hydrogen was tethered to the anions in the melt. The channel's gap, which the barrier for electrons subtracts, is unchecked, as are the density, the permittivity and the bonds.", "properties": {}}, "caveats": ["The barriers rest on the dipoles of the film's faces, which the potential and the assumed amount of hydrogen set, and the standard errors leave that out. The potential feels no long-range field, and nothing keeps a film unpolarised. So a stack's barriers are for the film's middle, between faces whose own can differ by 2 eV. An insulator that is grown on a sheet may meet it quite differently, and its screening of the sheet's gap isn't included.", "A stack has a gap if r²SCAN gives it over 0.3 eV at its one k-point. The others are averaged in, and the mean is unsound if they are the majority.", "By our own rule, a cell is partly crystallised if its cations' strongest Bragg peak is over half a perfect crystal's. Glassy ones have 0.15 to 0.4 of it, and some lie between.", "The hybrid's gaps of these glasses can miss those of real films by about 2 eV either way. Silica's is 9.9 eV against a measured 8.9 (Afanas'ev and Stesmans, 2000).", "The quick quench leaves defects in some films, such as molecules of water, or silicon with under four anions."], "this_stack": {"electron_barrier_ev": 3.32, "hole_barrier_ev": -0.015, "r2scan_gap_at_one_k_point_ev": 0.892}, "mean_of_all_stacks": {"electron_barrier_ev": 3.399, "hole_barrier_ev": -0.094, "percent_with_a_gap": 87.5}, "partly_crystallised": false, "strongest_bragg_peak_of_the_cations": 0.297, "closest_pair_across_without_hydrogen": {"atoms": "S–O", "angstrom": 2.91}, "hydrogens_on_no_anion": 0, "oxygens_with_two_or_more_hydrogens": 0, "quench_ps": 15.3, "structure_from_learned_potential": {"lattice_angstrom": [[11.0, 0.0, 0.0], [-5.5, 9.526, 0.0], [0.0, 0.0, 24.928]], "sites_fractional": [["Mo", 0.1505, 0.6596, 0.0507], ["S", 0.8169, 0.3275, 0.9883], ["S", 0.8176, 0.3289, 0.1131], ["Mo", 0.3171, 0.9935, 0.0512], ["S", 0.9848, 0.6607, 0.9886], ["S", 0.9843, 0.6599, 0.1131], ["Mo", 0.1504, 0.1596, 0.0513], ["S", 0.8172, 0.8274, 0.9881], ["S", 0.814, 0.8257, 0.1118], ["Mo", 0.3163, 0.4936, 0.0504], ["S", 0.9771, 0.157, 0.9908], ["S", 0.9823, 0.1596, 0.113], ["Mo", 0.4833, 0.8269, 0.0501], ["S", 0.1491, 0.4927, 0.9884], ["S", 0.1504, 0.4941, 0.1134], ["Mo", 0.4845, 0.3272, 0.051], ["S", 0.1513, 0.9944, 0.9883], ["S", 0.1501, 0.9934, 0.1138], ["Mo", 0.6488, 0.6596, 0.0498], ["S", 0.3186, 0.3268, 0.989], ["S", 0.3176, 0.3281, 0.1132], ["Mo", 0.8126, 0.9907, 0.0512], ["S", 0.4824, 0.6603, 0.9875], ["S", 0.4823, 0.6607, 0.112], ["Mo", 0.6507, 0.1605, 0.0509], ["S", 0.3164, 0.8271, 0.9883], ["S", 0.317, 0.8258, 0.1128], ["Mo", 0.8174, 0.4939, 0.0505], ["S", 0.4837, 0.1602, 0.9885], ["S", 0.4838, 0.1611, 0.1133], ["Mo", 0.9838, 0.8269, 0.0507], ["S", 0.6505, 0.4929, 0.9879], ["S", 0.6508, 0.4945, 0.1126], ["Mo", 0.9826, 0.3282, 0.0512], ["S", 0.6496, 0.9934, 0.9882], ["S", 0.6484, 0.9925, 0.1136], ["Mg", 0.2629, 0.7682, 0.4946], ["Mg", 0.5788, 0.3325, 0.4373], ["La", 0.6302, 0.4231, 0.8532], ["Mg", 0.325, 0.9206, 0.5935], ["O", 0.3182, 0.4357, 0.5061], ["O", 0.2192, 0.9553, 0.3292], ["O", 0.6221, 0.6083, 0.7336], ["O", 0.7067, 0.9812, 0.2642], ["La", 0.3701, 0.4535, 0.7306], ["La", 0.22, 0.0599, 0.6771], ["La", 0.6165, 0.8101, 0.778], ["Mg", 0.0025, 0.8501, 0.4924], ["O", 0.4165, 0.2936, 0.6856], ["La", 0.3965, 0.3439, 0.5838], ["O", 0.3593, 0.1943, 0.4103], ["O", 0.3994, 0.5299, 0.6335], ["O", 0.6198, 0.9609, 0.3883], ["Mg", 0.276, 0.6953, 0.8014], ["Mg", 0.9772, 0.2573, 0.6494], ["O", 0.6436, 0.4825, 0.6044], ["O", 0.7013, 0.2679, 0.2256], ["O", 0.9263, 0.3071, 0.7227], ["O", 0.7217, 0.4164, 0.77], ["Mg", 0.2514, 0.4206, 0.8507], ["O", 0.5858, 0.1572, 0.4463], ["O", 0.2708, 0.0109, 0.7619], ["Mg", 0.6763, 0.3601, 0.2869], ["O", 0.3364, 0.9156, 0.4353], ["O", 0.7112, 0.8965, 0.6982], ["O", 0.5454, 0.3395, 0.5145], ["Mg", 0.2217, 0.5044, 0.5962], ["O", 0.1192, 0.244, 0.8883], ["O", 0.4387, 0.7301, 0.4591], ["Mg", 0.4608, 0.0556, 0.7819], ["O", 0.0338, 0.1229, 0.6884], ["Mg", 0.7818, 0.1836, 0.272], ["O", 0.885, 0.4578, 0.5532], ["Mg", 0.7272, 0.7079, 0.2768], ["O", 0.7077, 0.5396, 0.3089], ["O", 0.1364, 0.6263, 0.4443], ["O", 0.477, 0.2519, 0.3019], ["O", 0.8071, 0.6955, 0.5011], ["O", 0.2015, 0.6176, 0.2488], ["O", 0.2954, 0.5137, 0.3715], ["La", 0.1014, 0.4742, 0.3173], ["O", 0.8981, 0.7847, 0.2244], ["Mg", 0.9233, 0.1877, 0.8672], ["O", 0.3851, 0.6838, 0.7421], ["O", 0.9251, 0.8257, 0.7561], ["Mg", 0.7753, 0.2643, 0.776], ["O", 0.8796, 0.8673, 0.3213], ["Mg", 0.7439, 0.5023, 0.5266], ["La", 0.5577, 0.6205, 0.4853], ["O", 0.2009, 0.5587, 0.8557], ["O", 0.5906, 0.5105, 0.412], ["O", 0.7754, 0.2919, 0.333], ["Mg", 0.54, 0.9516, 0.4606], ["O", 0.186, 0.2912, 0.7847], ["La", 0.4547, 0.7983, 0.2527], ["O", 0.4654, 0.8856, 0.6394], ["O", 0.5785, 0.7204, 0.329], ["O", 0.159, 0.1259, 0.2709], ["O", 0.4632, 0.9659, 0.5329], ["O", 0.5432, 0.6203, 0.2348], ["O", 0.4425, 0.8843, 0.821], ["O", 0.72, 0.7439, 0.8512], ["La", 0.9463, 0.0336, 0.2426], ["Mg", 0.9989, 0.1916, 0.756], ["La", 0.0938, 0.0483, 0.3682], ["O", 0.6343, 0.7892, 0.5605], ["O", 0.8708, 0.5586, 0.6841], ["Mg", 0.6425, 0.0187, 0.6714], ["O", 0.4902, 0.1886, 0.8392], ["La", 0.8631, 0.9979, 0.5613], ["Mg", 0.1792, 0.7821, 0.3878], ["O", 0.1329, 0.5456, 0.6575], ["La", 0.4652, 0.4582, 0.3327], ["O", 0.0397, 0.844, 0.4174], ["O", 0.1032, 0.294, 0.5867], ["O", 0.9227, 0.1254, 0.3459], ["Mg", 0.9757, 0.4804, 0.4818], ["O", 0.349, 0.1133, 0.595], ["Mg", 0.8117, 0.6208, 0.7491], ["La", 0.6523, 0.6833, 0.6394], ["O", 0.0615, 0.0617, 0.5015], ["La", 0.82, 0.2007, 0.4101], ["O", 0.7825, 0.139, 0.6157], ["La", 0.2625, 0.1477, 0.8396], ["O", 0.1986, 0.8411, 0.6576], ["La", 0.6514, 0.3489, 0.6818], ["La", 0.0136, 0.6699, 0.6076], ["O", 0.8695, 0.0472, 0.8107], ["Mg", 0.1203, 0.2688, 0.5093], ["La", 0.6795, 0.1988, 0.5411], ["La", 0.1279, 0.7823, 0.2603], ["O", 0.2696, 0.6844, 0.5638], ["O", 0.8731, 0.3188, 0.8435], ["O", 0.1534, 0.8487, 0.5349], ["Mg", 0.3034, 0.7319, 0.6762], ["O", 0.0895, 0.6528, 0.776], ["O", 0.0869, 0.9262, 0.851], ["O", 0.9799, 0.2818, 0.2456], ["Mg", 0.0993, 0.8349, 0.7844], ["O", 0.037, 0.3446, 0.4604], ["Mg", 0.0093, 0.5203, 0.8439], ["O", 0.0337, 0.6372, 0.3354], ["Mg", 0.3214, 0.1026, 0.2645], ["Mg", 0.0102, 0.5129, 0.7171], ["O", 0.614, 0.127, 0.73], ["O", 0.7971, 0.438, 0.4482], ["Mg", 0.8998, 0.9262, 0.6959], ["Mg", 0.909, 0.8961, 0.829], ["La", 0.3221, 0.0793, 0.489], ["O", 0.4305, 0.4278, 0.8362], ["Mg", 0.7361, 0.924, 0.3388], ["Mg", 0.2351, 0.5137, 0.4468], ["O", 0.8837, 0.5965, 0.8604], ["O", 0.3487, 0.8009, 0.3337], ["La", 0.4577, 0.0551, 0.3588], ["Mg", 0.4733, 0.8096, 0.5698], ["O", 0.3538, 0.9502, 0.2377], ["O", 0.7513, 0.0664, 0.4982], ["O", 0.8995, 0.8458, 0.6252], ["Mg", 0.4503, 0.74, 0.3786], ["La", 0.8433, 0.6273, 0.3879], ["H", 0.5356, 0.5783, 0.2003], ["H", 0.6307, 0.2215, 0.1988], ["H", 0.8778, 0.7493, 0.1884], ["H", 0.9952, 0.3315, 0.2123], ["H", 0.9261, 0.6857, 0.8787], ["H", 0.6923, 0.7409, 0.888], ["H", 0.4478, 0.9081, 0.8584], ["H", 0.1284, 0.2432, 0.9266]]}, "structure_after_r2scan": {"lattice_angstrom": [[11.0, 0.0, 0.0], [-5.5, 9.526, 0.0], [0.0, 0.0, 24.928]], "sites_fractional": [["Mo", 0.108, 0.6845, 0.0499], ["S", 0.7722, 0.3508, 0.9874], ["S", 0.7744, 0.3537, 0.113], ["Mo", 0.2733, 0.0173, 0.0519], ["S", 0.9416, 0.688, 0.9883], ["S", 0.9417, 0.6826, 0.1121], ["Mo", 0.1072, 0.1852, 0.0518], ["S", 0.7732, 0.8517, 0.9886], ["S", 0.7718, 0.8505, 0.1141], ["Mo", 0.2726, 0.5182, 0.0514], ["S", 0.9363, 0.1825, 0.9893], ["S", 0.9386, 0.1846, 0.1138], ["Mo", 0.4391, 0.8516, 0.0512], ["S", 0.1067, 0.517, 0.9875], ["S", 0.1057, 0.518, 0.1137], ["Mo", 0.4405, 0.3511, 0.0516], ["S", 0.1075, 0.0181, 0.9893], ["S", 0.1065, 0.018, 0.1148], ["Mo", 0.6061, 0.6846, 0.0509], ["S", 0.2762, 0.3534, 0.99], ["S", 0.2739, 0.3521, 0.1147], ["Mo", 0.7706, 0.0166, 0.0516], ["S", 0.4391, 0.6848, 0.9884], ["S", 0.4395, 0.6848, 0.114], ["Mo", 0.6068, 0.185, 0.0514], ["S", 0.2743, 0.8527, 0.9878], ["S", 0.272, 0.8495, 0.114], ["Mo", 0.7743, 0.5183, 0.0497], ["S", 0.4394, 0.1842, 0.9887], ["S", 0.4402, 0.1842, 0.1147], ["Mo", 0.9403, 0.8521, 0.0516], ["S", 0.6059, 0.5175, 0.9878], ["S", 0.6088, 0.5182, 0.113], ["Mo", 0.9393, 0.3522, 0.0506], ["S", 0.6057, 0.018, 0.9885], ["S", 0.6051, 0.0178, 0.1147], ["Mg", 0.2787, 0.7652, 0.4955], ["Mg", 0.6002, 0.3293, 0.4361], ["La", 0.6469, 0.4007, 0.8603], ["Mg", 0.3326, 0.9068, 0.5922], ["O", 0.3293, 0.4346, 0.5074], ["O", 0.2325, 0.9516, 0.3262], ["O", 0.6207, 0.5941, 0.7289], ["O", 0.7142, 0.9743, 0.2615], ["La", 0.3463, 0.4467, 0.7148], ["La", 0.2303, 0.0491, 0.674], ["La", 0.6234, 0.7902, 0.7747], ["Mg", 0.0172, 0.8502, 0.4905], ["O", 0.4166, 0.2891, 0.6816], ["La", 0.4157, 0.3375, 0.5812], ["O", 0.3915, 0.2039, 0.4053], ["O", 0.4209, 0.5347, 0.6241], ["O", 0.632, 0.9532, 0.3885], ["Mg", 0.285, 0.6826, 0.8032], ["Mg", 0.9979, 0.2688, 0.6517], ["O", 0.6626, 0.4789, 0.6035], ["O", 0.717, 0.2518, 0.2246], ["O", 0.9411, 0.305, 0.7281], ["O", 0.7314, 0.4159, 0.774], ["Mg", 0.2661, 0.4066, 0.8567], ["O", 0.5992, 0.1504, 0.449], ["O", 0.2818, 0.0018, 0.7597], ["Mg", 0.6817, 0.3504, 0.2831], ["O", 0.3513, 0.913, 0.4335], ["O", 0.7252, 0.8919, 0.6979], ["O", 0.5616, 0.3363, 0.5127], ["Mg", 0.2337, 0.4937, 0.5901], ["O", 0.1135, 0.2205, 0.8889], ["O", 0.4528, 0.7227, 0.4592], ["Mg", 0.4709, 0.0412, 0.78], ["O", 0.0552, 0.1277, 0.6905], ["Mg", 0.7972, 0.1759, 0.2803], ["O", 0.9059, 0.4589, 0.5527], ["Mg", 0.7339, 0.7014, 0.2759], ["O", 0.7223, 0.5335, 0.3068], ["O", 0.1545, 0.6255, 0.4439], ["O", 0.4818, 0.2509, 0.2932], ["O", 0.8287, 0.6904, 0.5047], ["O", 0.2126, 0.6196, 0.2423], ["O", 0.3136, 0.508, 0.3708], ["La", 0.1333, 0.4838, 0.3154], ["O", 0.9014, 0.784, 0.2215], ["Mg", 0.9238, 0.1745, 0.8675], ["O", 0.3914, 0.6757, 0.7412], ["O", 0.9342, 0.8175, 0.7563], ["Mg", 0.7853, 0.261, 0.7773], ["O", 0.8938, 0.8671, 0.3191], ["Mg", 0.7608, 0.4936, 0.5239], ["La", 0.5754, 0.6188, 0.4884], ["O", 0.2138, 0.5457, 0.8591], ["O", 0.6118, 0.5121, 0.414], ["O", 0.7336, 0.2536, 0.3372], ["Mg", 0.5541, 0.9449, 0.4608], ["O", 0.2118, 0.2965, 0.7869], ["La", 0.4663, 0.7918, 0.252], ["O", 0.4797, 0.8836, 0.6404], ["O", 0.5923, 0.7166, 0.327], ["O", 0.1634, 0.1188, 0.2691], ["O", 0.472, 0.952, 0.5318], ["O", 0.5525, 0.6191, 0.2309], ["O", 0.4548, 0.8716, 0.8202], ["O", 0.7348, 0.7239, 0.8472], ["La", 0.9527, 0.0336, 0.2403], ["Mg", 0.0187, 0.1922, 0.7591], ["La", 0.1007, 0.0402, 0.3649], ["O", 0.6571, 0.7952, 0.5606], ["O", 0.8833, 0.5525, 0.6847], ["Mg", 0.6572, 0.0175, 0.6726], ["O", 0.5033, 0.1704, 0.8393], ["La", 0.8901, 0.0122, 0.5641], ["Mg", 0.1958, 0.7788, 0.3864], ["O", 0.161, 0.5057, 0.6651], ["La", 0.4783, 0.4435, 0.3368], ["O", 0.0531, 0.8416, 0.4152], ["O", 0.1073, 0.2793, 0.5841], ["O", 0.9233, 0.127, 0.339], ["Mg", 0.9942, 0.4779, 0.4813], ["O", 0.3694, 0.1054, 0.5943], ["Mg", 0.8153, 0.6141, 0.7482], ["La", 0.6729, 0.6827, 0.6374], ["O", 0.0803, 0.0612, 0.4982], ["La", 0.8299, 0.1976, 0.4124], ["O", 0.7987, 0.1419, 0.6185], ["La", 0.278, 0.1407, 0.8378], ["O", 0.2016, 0.8207, 0.6563], ["La", 0.6535, 0.3459, 0.6849], ["La", 0.007, 0.675, 0.604], ["O", 0.8831, 0.0401, 0.8105], ["Mg", 0.1352, 0.2653, 0.5059], ["La", 0.6814, 0.1856, 0.5454], ["La", 0.1335, 0.7785, 0.2587], ["O", 0.2808, 0.6829, 0.5685], ["O", 0.8716, 0.3072, 0.848], ["O", 0.1668, 0.8471, 0.5334], ["Mg", 0.3131, 0.7191, 0.6711], ["O", 0.096, 0.6407, 0.7802], ["O", 0.0982, 0.9136, 0.8519], ["O", 0.9891, 0.2877, 0.247], ["Mg", 0.111, 0.8262, 0.7835], ["O", 0.0548, 0.343, 0.4568], ["Mg", 0.0204, 0.5075, 0.8476], ["O", 0.0468, 0.6304, 0.3334], ["Mg", 0.3259, 0.096, 0.2612], ["Mg", 0.0254, 0.5096, 0.7173], ["O", 0.6261, 0.1275, 0.7297], ["O", 0.8163, 0.4331, 0.4458], ["Mg", 0.9165, 0.9299, 0.6981], ["Mg", 0.9216, 0.8889, 0.8292], ["La", 0.3374, 0.0752, 0.486], ["O", 0.4353, 0.3903, 0.8658], ["Mg", 0.7463, 0.9196, 0.3372], ["Mg", 0.255, 0.5143, 0.446], ["O", 0.9024, 0.5755, 0.8801], ["O", 0.3559, 0.7857, 0.3313], ["La", 0.4778, 0.0602, 0.3577], ["Mg", 0.489, 0.8035, 0.5719], ["O", 0.3596, 0.9473, 0.2305], ["O", 0.7709, 0.0706, 0.5004], ["O", 0.9282, 0.8526, 0.6273], ["Mg", 0.4681, 0.7376, 0.3782], ["La", 0.8583, 0.6225, 0.3866], ["H", 0.5433, 0.5705, 0.1977], ["H", 0.6269, 0.1809, 0.2111], ["H", 0.8731, 0.7381, 0.1873], ["H", 0.9872, 0.3346, 0.2146], ["H", 0.9485, 0.6767, 0.8827], ["H", 0.6967, 0.7084, 0.8829], ["H", 0.4658, 0.9043, 0.8568], ["H", 0.1243, 0.211, 0.9266]]}, "definitions": "The barrier for holes is the channel's valence edge less the insulator's, and that for electrons is the insulator's conduction edge less the channel's. By our own rule, the glass's valence edge passes over one filled level for every 20 anions, which in oxides usually puts it 0.2 to 0.7 eV under the highest, and with nitrogen can put it further. Its conduction edge passes over up to as many empty levels that are spread over fewer than ten atoms.", "run_times": ["r²SCAN and HSE06 on the channel in our DFT code, 2 runs (3 to 12 atoms): 8 to 30 s each on 16 vCPUs (AMD EPYC, Intel Xeon).", "melt, quench and vibrations of the glass with PET-MAD, 6 runs (110 atoms): 2,169 to 2,348 s each on 4 vCPUs (AMD EPYC).", "r²SCAN relaxation of the glass in our DFT code, 6 runs (110 atoms): 108 to 551 s each on 16 vCPUs (AMD EPYC).", "levels of the glass in our DFT code, once with HSE06 and twice with dielectric-dependent PBE0, 6 runs (110 atoms): 311 to 497 s each on 16 vCPUs (AMD EPYC).", "melt and quench of the film with PET-MAD, 16 runs (133 atoms): 768 to 2,721 s each on 4 vCPUs (AMD EPYC, Intel Xeon).", "relaxation of the sheet on the film with PET-MAD and D3, 16 runs (169 atoms): 259 to 857 s each on 4 vCPUs (AMD EPYC, Intel Xeon).", "r²SCAN+rVV10 relaxation of the stack in our DFT code, 16 runs (169 atoms): 80 to 221 s each on 16 vCPUs (AMD EPYC, Intel Xeon)."]}